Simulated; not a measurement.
{"formula": "C13H21Cl2Ir", "space_group": "P-1", "property": "refractive index and optical absorption", "method": {"name": "r²SCAN+rVV10 by independent particles, moved to HSE06's gap, without excitons, local fields, phonons or spin–orbit coupling", "program": "dft", "known_error": "In our tests on three crystals of molecules or rare-gas atoms the refractive index was 6 to 9% too high, partly because their relaxed cells are denser than the measured ones."}, "notes": ["If p, d or f levels of Ir form a band edge, spin–orbit coupling mixes them, which can brighten a weak or forbidden transition, though not one that parity forbids, and can shrink the spread between polarisations.", "If this gap lies between the filled and the empty d levels of Ir, excitations within that shell can absorb light far below it.", "The onsets rest on HSE06's gap, which is too narrow in such crystals, and leave out excitons, which lower a real edge and so take back much of that error, or reverse it. In our two tests, that gap lay 0.3 and 0.4 eV above the measured edge of absorption.", "Coordinates of k are in the reciprocal axes of the conventional cell.", "The remaining notes are on the crystal's structure and ground state.", "In a crystal of molecules, the gap in r²SCAN+rVV10 was typically 35 to 45% narrower than by G₀W₀ in our tests.", "With spin–orbit coupling a gap in r²SCAN+rVV10 is usually too narrow, so it needn't be nearer the real one than the gap without."], "caution": "Some of these results are doubtful; see the notes after them.", "values": {"refractive_index_at_long_wavelengths": 1.77, "electronic_permittivity": 3.14, "refractive_index_at_589_nm": 1.81, "refractive_index_at_589_nm_by_polarisation": {"at 40° from a": 1.76, "at 44° from b": 1.78, "at 46° from b": 1.88}, "birefringence_at_long_wavelengths": 0.106, "birefringence_at_589_nm": 0.125, "abbe_number": 30, "onset_of_direct_absorption_at_1_per_μm_eV": 3.86, "onset_above_band_gap_eV": 0.01, "onset_of_direct_absorption_at_10_per_μm_eV": 4.46, "direct_absorption_at_589_nm_per_μm": 0, "efficiency_of_an_ideal_solar_cell_0.5_μm_thick_by_direct_absorption_percent": 0.2}, "structure": {"cell": {"a": 8.286, "b": 8.986, "c": 9.551, "alpha": 103.03, "beta": 98.6, "gamma": 100.56}, "sites": [["Ir", "2i", 0.1859, 0.1013, 0.1521], ["C", "2i", 0.0302, 0.2225, 0.4886], ["C", "2i", 0.0518, 0.4225, 0.2521], ["C", "2i", 0.1956, 0.3438, 0.2495], ["C", "2i", 0.2209, 0.2702, 0.5044], ["C", "2i", 0.2495, 0.3969, 1.0029], ["C", "2i", 0.2706, 0.2692, 0.3572], ["C", "2i", 0.2854, 0.3331, 0.1324], ["C", "2i", 0.2898, 0.437, 0.6041], ["C", "2i", 0.294, 0.1566, 0.5791], ["C", "2i", 0.4142, 0.22, 0.3039], ["C", "2i", 0.4186, 0.2537, 0.1638], ["C", "2i", 0.4604, 0.8548, 0.6268], ["C", "2i", 0.4587, 0.7797, 0.9308], ["H", "2i", 0.0176, 0.8958, 0.5829], ["H", "2i", 0, 0.2224, 0.5962], ["H", "2i", 0.0361, 0.6996, 0.5567], ["H", "2i", 0.0473, 0.4877, 0.1687], ["H", "2i", 0.0676, 0.6618, 0.7697], ["H", "2i", 0.0652, 0.5057, 0.3579], ["H", "2i", 0.1226, 0.3436, 0.9398], ["H", "2i", 0.2399, 0.152, 0.676], ["H", "2i", 0.2395, 0.5246, 0.5595], ["H", "2i", 0.2617, 0.5237, 0.0398], ["H", "2i", 0.2564, 0.4428, 0.7113], ["H", "2i", 0.2615, 0.0385, 0.5061], ["H", "2i", 0.3373, 0.3747, 0.9305], ["H", "2i", 0.3495, 0.6816, 0.9021], ["H", "2i", 0.3862, 0.7753, 0.5239], ["H", "2i", 0.3745, 0.8842, 0.6992], ["H", "2i", 0.4263, 0.4685, 0.6199], ["H", "2i", 0.4296, 0.1932, 0.6153], ["H", "2i", 0.4127, 0.8829, 0.9192], ["H", "2i", 0.4795, 0.0381, 0.3966], ["H", "2i", 0.4872, 0.2018, 0.9536], ["Cl", "2i", 0.1196, 0.9815, 0.8858], ["Cl", "2i", 0.1958, 0.8465, 0.186]], "relaxed_in": "r²SCAN+rVV10", "starting_structure": "a measured one from the Crystallography Open Database"}, "ground_state": {"method": "r²SCAN+rVV10", "program": "dft", "energy_above_hull_meV_per_atom": 65, "magnetic_order": "none"}, "notes_on_the_results": {"notes": ["Every transition is moved up by 1.05 eV, which makes the least direct gap 3.85 eV, as in HSE06. That is also its band gap, to within 0.02 eV.", "The transition across r²SCAN+rVV10's least direct gap, at the zone-boundary point k = (0, 0.5, 0), is weak: its Kane energy 2|p|²/m is 0.18 eV, as a mean over polarisations. The first transition at that point whose mean Kane energy is 1 eV or more lies 1.98 eV higher.", "Some polarisation reaches 1 per μm at 3.85 eV, and at 4.36 eV all of them do, a spread of 0.51 eV. The first polarisation lies at 50° from a and the last at 9° from b, 59° apart. In between, the strongest absorption falls back to 0.16 per μm, at 4.18 eV.", "Up to 11 eV, the mean ε₂, smoothed by 0.1 eV, has 5 peaks, of which the lowest in energy and the most prominent are 0.35 at 4.0 eV, 4.2 at 5.9 eV, 2.2 at 6.5 eV and 2.6 at 8.4 eV.", "Spin–orbit coupling, which is left out, narrows the least direct gap by 0.15 eV, and may move the onsets by as much."]}, "run_times": {"this_property": ["HSE06 single point with band energies (74 atoms, 18 k-points, bands at 7 k-points): 63 s on 32 vCPUs (Intel Xeon).", "r²SCAN+rVV10 single point with independent-particle optics (74 atoms, 36 k-points, 283 bands, k·p interpolation between the k-points): 76 s on 16 vCPUs (Intel Xeon).", "r²SCAN+rVV10 single point with independent-particle optics (74 atoms, 36 k-points, 1 k-point for the optics, 111 empty bands): 49 s on 16 vCPUs (Intel Xeon).", "Together these used 67 vCPU-minutes."]}}